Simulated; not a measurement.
{"title": "A matched pair for the selective deposition of Ru: Ru(EtCp)(NC₄H₄), with no inhibitor, on Ru(0001) and on Al₂O₃", "precursor": "Ru(EtCp)(NC₄H₄) [(ethylcyclopentadienyl)(pyrrolyl)ruthenium]", "co-reactant": "H₂ [hydrogen]", "series": ["Selective deposition: each precursor, with no inhibitor, on two surfaces. The first is bare Ru(0001), and the second is amorphous Al₂O₃ with 7.2 OH per nm²", "Selective deposition: Ru(EtCp)(NC₄H₄) [(ethylcyclopentadienyl)(pyrrolyl)ruthenium], with no inhibitor, on two surfaces. The first is bare Ru(0001), and the second is each member in turn"], "method": "Plane-wave PAW DFT, on periodic slabs. Learned potentials quenched any glass and proposed the poses and paths, and r²SCAN+rVV10 refined the lowest, so it gives the structures, bond lengths and charges. The other functionals' energies are single points on those structures, with hybrids only where the slab has a gap. A lower pose or path may exist, and only a few sorts of first reaction were searched.", "known_errors": "Such calculations failed our test of whether they predict a measured selectivity. A kinetic rule, which we fixed beforehand, turned their energies into a call of growth on one surface, on the other, or with no selectivity. It was right for 22 of 50 published cases (44%), where always saying “no selectivity” is right for 25. Of the 25 selective cases it got 6 and had 3 backwards, and it called 9 of the other 25 selective. Where all the functionals agreed it was right for 19 of 38. On 24 further cases it got 11, as does that same guess. This tests the slabs, the energies and that rule together, and says nothing of any one energy's accuracy. The simpler comparisons of rates that are given here weren't tested themselves, and neither they nor the methods' agreement should be read as a forecast of whether or where a film grows. Each surface is one small, ideal patch, which is taken to stay as it is. A rate is that of the most reactive site that was found, however scarce, so a face with few such sites can seem as reactive as one with many. Steps, grain boundaries, dirt, later reactions, the precursor's decomposition in the gas and the growth of nuclei are left out, so a ratio of first steps' rates isn't a film's selectivity. This method's transition states missed our check against measurements: r²SCAN+rVV10 put 18 of 19, mostly of small molecules on silicon and metals, lower against the gas than experiments do, and was off by 0.38 eV on average (76% of their mean size, or 3.7 decades in a rate at 250 °C), and rev-vdW-DF2 by 0.30 eV (59%). A second check judged r²SCAN+rVV10's mean errors by pass marks that we fixed beforehand. Its measurements are mostly of small molecules, and its desorptions mostly of weakly bound ones, near 200 K. The 55 free-energy barriers to desorption from metals were 22% off, mostly too high, which passes, but is no better than guessing one value for all (rev-vdW-DF2 was 30% off, mostly too low, and misses). Without Au and Ag r²SCAN+rVV10's error is 32%, which would miss. The 31 on bare oxides and graphite were 18% off, which passes (rev-vdW-DF2 was 29% off, and misses). The 20 prefactors of desorption were 1.5 decades off, mostly too high, which only just passes, but is no better than guessing one value for all. The 16 free-energy barriers to a first reaction on metals were 26% off, mostly too low, which misses (rev-vdW-DF2 was 26% off, mostly too low, and misses). The 14 free-energy barriers to a layer's decomposition on metals were 51% off, mostly too high, which misses, and is no better than guessing one value for all (rev-vdW-DF2 was 50% off, and misses). The worst was four times too high, in a perfect layer that left its fragments no free site, and 3 more layers gave no value. The 10 chances that a precursor reacts at a collision were 4.2 decades off, too high in 8, which misses, and is no better than guessing one value for all (rev-vdW-DF2 was 4.0 decades off, too high in 8, and misses). About half of those references are our estimates from the dose that saturates a face, whereas the calculation is for its best site. The 12 chances that H₂ or CH₄ reacts at a collision with a metal were 1.6 decades off, too high in 12, which passes (rev-vdW-DF2 was 1.0 decades off, too high in 10, and passes). The 43 full layers' densities were 27% off, which misses. On metals the outcome was right for 42 of 43 molecules that react on heating, and 18 of 27 that leave whole, which misses. Another 5 of its slowest cases hadn't ended. No rate was checked for a precursor of Mo, Ru or Hf, on a native oxide, or for any precursor on a layer. The Al₂O₃ slab isn't in its lowest form. The values here count from the slab as it was prepared, unless they say otherwise.", "definitions": "Energies are electronic ones, in eV, with no zero-point term. A binding energy, a top and a reaction energy count from the surface and the molecule apart, and are negative where they lie lower. A reaction's top is its highest saddle, or what stands in for one, and its products may lie higher still. Its barrier is that top above the whole molecule's bound state, as it's given. No barrier was searched between that state and the gas or a path's start, so the desorption barrier is taken as the binding's size. A reaction's values are those of the site where its path was followed, and its product may lie lower at another. A table of the fastest reaction's rates takes each method's own fastest at each temperature. A star marks what is bound to the surface, and ·H a molecule or ligand that has taken up a hydrogen.", "rates": {"about": "Rates are by transition-state theory, from each named method's energies on r²SCAN+rVV10's structures, with a value for each temperature. The spread is the range of the methods' logarithms. rev-vdW-DF2 and optB88-vdW are close kin, so their agreement shows little. Gases are ideal, with their translation, rigid rotation, symmetry number and spin. Calculated vibrations are r²SCAN+rVV10's harmonic ones, of the whole molecule and of the surface's light atoms that it engages. A small imaginary one counts as real, and any under 50 cm⁻¹ is raised to that. Estimated vibrations come from a rule of ours, which turns a gas's rigid motions into soft vibrations and is fitted to calculated ones, so their prefactors are only typical ones. On 919 calculated states, most of them outside that fit, it misses the free energy's thermal part by 12% on average (about 13-fold in a rate at 280 °C), and by far more with bulky ligands, so it's shifted to match a like calculated state where there is one. Where H₂ meets a precursor's fragment, the estimate for a top or an added product is instead the median of the like calculated ones, which misses those by 7% on average. Every site is taken to cover 0.2 nm², to match the calculated one, to ignore its neighbours and to trap each molecule that strikes it while it's empty. Desorption follows from that by detailed balance. “At once” marks a constant over kT/h, about 10¹³ s⁻¹, where this theory fails and no spread is given. A reaction's rate is how fast an unreacted site is converted for good, if that were its only reaction. A product can fall back until its by-product leaves, or until a further step uses it up, which is assumed to take a second. Only the time that a site spends unreacted is counted, so a rate can exceed that step's. An H atom that splits off an arriving molecule on a metal is assumed not to return. The rate includes the wait for a molecule, so it can't exceed the collisions, and methods that all reach that limit may still differ on the barrier. Tunnelling, other conformers and a weakly bound molecule's free gliding are left out, so the spread isn't the whole error. These are single steps on an ideal face, and not rates of growth.", "celsius": [150, 250, 350], "pressures_Pa": {"co-reactant": 100}}, "surfaces": {"Ru(0001)": {"is": "bare Ru(0001)", "work_function_eV": {"r²SCAN+rVV10": 5.15}}, "Al₂O₃": {"is": "amorphous Al₂O₃ with 7.2 OH per nm²", "note": "This is one patch of 1.1 nm² of one glass, whose sites differ from each other and from other patches'.", "slab's_band_edges_from_the_vacuum_eV": {"r²SCAN+rVV10": {"highest_filled": -6.72, "lowest_empty": -2.14}, "HSE06-D3(BJ)": {"highest_filled": -7.6, "lowest_empty": -1.92}}}}, "precursor_on_the_clean_surfaces": {"Ru(0001)": {"cell": "1.01 nm², 64 atoms before the gas, 3×3 k-points and 510 eV", "doubts": ["Some of these results are doubtful; see the notes after them."], "whole_molecule": {"held_by": "3 bonds between its Ru and the face's Ru, 1 bond between its N and the face's Ru and 4 bonds between its C and the face's Ru", "shortest_distances_Å": {"its Ru to the face's Ru": 2.59, "its N to the face's Ru": 2.06, "its C to the face's Ru": 2.23}, "its_most_stretched_bond": "Ru–C, by 99%", "bader_charge_of_the_bound_molecule_e": -0.42, "binding_energy_eV": {"r²SCAN+rVV10": -4.36, "rev-vdW-DF2": -3.93, "optB88-vdW": -3.88, "spread": "0.48 eV (11%)"}, "vibrations": "calculated", "desorption": {"log10_prefactor_per_second_at_250_C": 18.6, "log10_rate_constant_per_second": {"r²SCAN+rVV10": [-33.1, -23.2, -16.5], "rev-vdW-DF2": [-28.1, -19.1, -13.1], "optB88-vdW": [-27.4, -18.6, -12.6], "spread": [5.7, 4.6, 3.9]}}}, "fastest_reaction_by_r²SCAN+rVV10_at_250_C": {"equation": "Ru(EtCp)(NC₄H₄) → C₁₁H₁₂NRu* + H*, by C–H scission", "doubts": ["Some of these results are doubtful; see the notes after them."], "sort": "scission of one of its C–H bonds", "lengths_at_its_top_Å": {"C–H, parting": 1.48}, "bader_charge_of_the_gas's_atoms_at_its_end_e": -0.92, "reaction_energy_eV": {"r²SCAN+rVV10": -4.1, "rev-vdW-DF2": -3.65, "optB88-vdW": -3.49, "spread": "0.61 eV (15%)"}, "vibrations": "calculated and estimated", "log10_prefactor_per_second_at_250_C": 13.3, "notes_on_the_results": {"doubts": ["By r²SCAN+rVV10 at 250 °C its H could return within a second, so its rate holds only if that H is carried off.", "On its path the molecule comes near its periodic image, so the values include that contact."]}}, "other_reactions": [{"equation": "Ru(EtCp)(NC₄H₄) → Ru(EtCp)* + NC₄H₄*", "doubts": ["Some of these results are doubtful; see the notes after them."], "r²SCAN+rVV10": {"reaction_energy_eV": -3.98}, "notes_on_the_results": {"doubts": ["At 250 °C its product mostly falls back.", "One of its bonds parts where no saddle was located, so its saddle is that of another stage.", "On its path the molecule comes near its periodic image, so the values include that contact."]}}], "notes_on_the_results": {"doubts": ["The bound molecule comes within 2.4 Å of its periodic image, so its energy includes that contact.", "The bound molecule has a bond far longer than in the gas (Ru–C, by 99%), so it's only loosely called whole. Its binding, and the barriers that count from it, are those of a molecule that has already opened or partly come apart."]}}, "Al₂O₃": {"cell": "1.11 nm², 111 atoms before the gas, 1×1 k-points and 540 eV", "whole_molecule": {"held_by": "1 bond between its N and the face's Al", "shortest_distances_Å": {"its N to the face's Al": 2.01}, "bader_charge_of_the_bound_molecule_e": 0.02, "binding_energy_eV": {"r²SCAN+rVV10": -1.97, "rev-vdW-DF2": -1.84, "optB88-vdW": -2.18, "HSE06-D3(BJ)": -2.07, "ωB97M-V": -2.09, "spread": "0.34 eV (17%)"}, "vibrations": "calculated", "desorption": {"log10_prefactor_per_second_at_250_C": 19.0, "log10_rate_constant_per_second": {"r²SCAN+rVV10": [-3.0, 1.2, 4.1], "rev-vdW-DF2": [-1.4, 2.6, 5.2], "optB88-vdW": [-5.4, -0.7, 2.4], "HSE06-D3(BJ)": [-4.1, 0.3, 3.3], "ωB97M-V": [-4.4, 0.1, 3.1], "spread": [4.0, 3.3, 2.8]}}}, "fastest_reaction_by_r²SCAN+rVV10_at_250_C": {"equation": "O–H* + Ru(EtCp)(NC₄H₄) → O–Ru(EtCp)* + pyrrole", "doubts": ["Some of these results are doubtful; see the notes after them."], "sort": "exchange of its NC₄H₄ with the face's O–H", "lengths_at_its_top_Å": {"O–H, parting": 1.8, "H–N, forming": 1.03, "Ru–O, forming": 4.04}, "reaction_energy_with_the_by_product_in_the_gas_eV": {"r²SCAN+rVV10": -0.26, "rev-vdW-DF2": -0.21, "optB88-vdW": -0.46, "HSE06-D3(BJ)": -0.33, "ωB97M-V": -0.25, "spread": "0.25 eV (96%)"}, "desorption_barrier_of_the_by_product_eV": {"r²SCAN+rVV10": 1.03, "rev-vdW-DF2": 0.94, "optB88-vdW": 1.12, "HSE06-D3(BJ)": 1.09, "ωB97M-V": 1.02, "spread": "0.18 eV (17%)"}, "vibrations": "calculated", "log10_prefactor_per_second_at_250_C": 13.8, "notes_on_the_results": {"doubts": ["Another proposed path, which might be lower, came to nothing in DFT."]}}, "other_reactions": [{"equation": "O–H* + Ru(EtCp)(NC₄H₄) → O–Ru(NC₄H₄)* + EtCpH", "doubts": ["Its rate, and any one energy for its whole equation, let the by-product leave as the product takes its settled form, which has more bonds to the face. No barrier to that was searched for, so the rate is an upper limit."], "r²SCAN+rVV10": {"reaction_energy_with_the_by_product_in_the_gas_eV": 1.46}, "notes_on_the_results": {"doubts": ["A path with a saddle 0.21 eV lower was passed over, for its poorer product or its other stages."]}}]}}, "co_reactant_on_the_clean_surface": {"Ru(0001)": {"cell": "1.01 nm², 64 atoms before the gas, 3×3 k-points and 510 eV", "doubts": ["Some of these results are doubtful; see the notes after them."], "whole_molecule": {"held_by": "2 bonds between its H and the face's Ru", "shortest_distances_Å": {"its H to the face's Ru": 1.7}, "its_most_stretched_bond": "H–H, by 28%", "bader_charge_of_the_bound_molecule_e": -0.07, "binding_energy_eV": {"r²SCAN+rVV10": -0.68, "rev-vdW-DF2": -0.51, "optB88-vdW": -0.43, "spread": "0.25 eV (37%)"}, "vibrations": "calculated", "desorption": {"log10_prefactor_per_second_at_250_C": 14.7, "log10_rate_constant_per_second": {"r²SCAN+rVV10": [7.1, 8.5, 9.5], "rev-vdW-DF2": [9.1, 10.2, 10.9], "optB88-vdW": [10.1, 11.0, 11.6], "spread": [3.0, 2.5, 2.1]}}}, "fastest_reaction_by_r²SCAN+rVV10_at_250_C": {"equation": "H₂ → H* + H*", "doubts": ["Some of these results are doubtful; see the notes after them."], "sort": "scission of its H–H bond", "lengths_at_its_top_Å": {"H–H, parting": 1.17}, "bader_charge_of_the_gas's_atoms_at_its_end_e": -0.56, "barrier_eV": {"r²SCAN+rVV10": 0.02, "rev-vdW-DF2": 0.03, "optB88-vdW": 0.04, "spread": "0.02 eV"}, "top_eV": {"r²SCAN+rVV10": -0.66, "rev-vdW-DF2": -0.48, "optB88-vdW": -0.38, "spread": "0.28 eV (42%)"}, "reaction_energy_eV": {"r²SCAN+rVV10": -1.38, "rev-vdW-DF2": -1.17, "optB88-vdW": -1.04, "spread": "0.34 eV (25%)"}, "vibrations": "calculated", "notes_on_the_results": {"doubts": ["By r²SCAN+rVV10 at 250 °C its H could return within a second, so its rate holds only if that H is carried off."]}}, "log10_rate_of_the_fastest_reaction_per_site_per_second": {"r²SCAN+rVV10": [6.3, 6.2, 6.2], "rev-vdW-DF2": [6.3, 6.2, 6.2], "optB88-vdW": [6.3, 6.2, 6.2], "spread": [0.0, 0.0, 0.0]}, "notes_on_the_results": {"doubts": ["The bound molecule has a bond far longer than in the gas (H–H, by 28%), so it's only loosely called whole."]}}}, "co_reactant_on_what_the_precursor_leaves_at_250_C": {"Al₂O₃": {"the_fragment": "It's the product of O–H* + Ru(EtCp)(NC₄H₄) → O–Ru(EtCp)* + pyrrole. The fragment is taken as given. By r²SCAN+rVV10 at 250 °C and 10 Pa it forms at 10^-3.7 s⁻¹ for each site. That first reaction has doubts of its own. An atom that is called the face's may be the fragment's.", "cell": "1.11 nm², 127 atoms before the gas, 1×1 k-points and 540 eV", "whole_molecule": {"held_by": "2 bonds between its H and the face's Ru", "shortest_distances_Å": {"its H to the face's Ru": 1.71}, "its_most_stretched_bond": "H–H, by 18%", "bader_charge_of_the_bound_molecule_e": -0.04, "binding_energy_eV": {"r²SCAN+rVV10": -0.3, "rev-vdW-DF2": -0.19, "optB88-vdW": -0.17, "HSE06-D3(BJ)": -0.28, "ωB97M-V": -0.3, "spread": "0.13 eV (43%)"}, "vibrations": "calculated", "desorption": {"log10_rate_constant_per_second": {"r²SCAN+rVV10": ["at once", "at once", "at once"], "rev-vdW-DF2": ["at once", "at once", "at once"], "optB88-vdW": ["at once", "at once", "at once"], "HSE06-D3(BJ)": ["at once", "at once", "at once"], "ωB97M-V": ["at once", "at once", "at once"]}}}, "fastest_reaction_by_r²SCAN+rVV10_at_250_C": {"equation": "Ru(EtCp)* + H₂ → RuH(EtCp)* + H*, with that H on an atom that held the fragment", "doubts": ["Some of these results are doubtful; see the notes after them."], "sort": "scission of its H–H bond across the fragment's bond to the face", "lengths_at_its_top_Å": {"H–H, parting": 1.02, "H–O, forming": 1.28, "Ru–H, forming": 1.73}, "bader_charge_of_the_gas's_atoms_at_its_end_e": 0.15, "barrier_eV": {"r²SCAN+rVV10": 1.08, "rev-vdW-DF2": 0.96, "optB88-vdW": 1.01, "HSE06-D3(BJ)": 1.05, "ωB97M-V": 1.22, "spread": "0.26 eV (24%)"}, "reaction_energy_eV": {"r²SCAN+rVV10": 0.7, "rev-vdW-DF2": 0.72, "optB88-vdW": 0.78, "HSE06-D3(BJ)": 0.65, "ωB97M-V": 0.75, "spread": "0.13 eV (19%)"}, "vibrations": "calculated", "log10_prefactor_per_second_at_250_C": 13.1, "notes_on_the_results": {"doubts": ["By r²SCAN+rVV10 at 250 °C its product mostly falls back, so its rate rests on the assumed further step, and would be higher if that is quicker."]}}, "log10_rate_of_the_fastest_reaction_per_site_per_second": {"r²SCAN+rVV10": [-19.2, -17.3], "rev-vdW-DF2": [-19.3, -17.5, -16.2], "optB88-vdW": [-20.1, -18.1, -16.8], "HSE06-D3(BJ)": [-18.5, -16.9, -15.7], "ωB97M-V": [-19.7, -17.8, -16.5]}, "other_reactions": [{"equation": "Ru(EtCp)* + H₂ → RuH* + EtCpH", "doubts": ["Some of these results are doubtful; see the notes after them."], "r²SCAN+rVV10": {"reaction_energy_with_the_by_product_in_the_gas_eV": 3.81, "the_same_with_the_product_settled_to_a_lower_form_which_the_rates_do_not_use_eV": 3.06}, "notes_on_the_results": {"doubts": ["Its top is a constrained structure, and no saddle.", "Its rate has the by-product leave before the product takes its settled form. If the two go together, the reaction may last more readily than its rate says, by up to 7.2 decades in r²SCAN+rVV10 at 250 °C."]}}]}}, "comparison": {"about": "These are calculated steps on ideal slabs, and no forecast of whether or where a film grows, even where the methods agree. A rule that we built on such steps called 22 of 50 published cases of selective deposition rightly (44%), where always saying “no selectivity” gets 25. What follows comes from the same states as the rates above. The precursor's uptake is how often an empty site gains it for at least a second. Where the bound molecule stays that long, every collision is assumed to count, less any that a calculated saddle before that state turns back. Otherwise it's the collisions times the chance of its likeliest reaction that leaves its central atom there. It has a range where a product can fall back or carry that atom off, or where the whole molecule, if it ignored its neighbours, would fill most sites but leaves within a second, as the further step that uses that state up takes a second or no time. Where r²SCAN+rVV10 has a by-product leave within that second, its calculated exit is the further step, and gives no range.", "log10_of_the_precursor's_uptake_on_Ru(0001)_over_that_on_Al₂O₃": {"r²SCAN+rVV10": [0.0, "0.0 to 4.9", "0.0 to 4.9"], "rev-vdW-DF2": [0.0, "0.0 to 5.9", 5.8], "optB88-vdW": [0.0, 0.0, "0.0 to 2.5"], "spread": [0.0, 5.9, 5.8]}, "at_250_C": "By r²SCAN+rVV10, on Ru(0001) the precursor binds by 4.4 eV and stays, and is assumed to be taken up at every collision, which is an upper limit, as any barrier on its way in is left out. On Ru(0001) its bound state already has a bond far longer than in the gas, and so is partly reacted. On Al₂O₃ the precursor is taken up by reacting (O–H* + Ru(EtCp)(NC₄H₄) → O–Ru(EtCp)* + pyrrole), at about 10^-1 s⁻¹, or at about 10^4 s⁻¹ if the whole molecule, which fills most sites but leaves within a second, is used up at once. On Al₂O₃ that uptake is an empty site's, but most sites hold the whole molecule, and so react at about 10^-4 s⁻¹. On Al₂O₃ that reaction may have an easier way than the one that is given, so the rate may be too low. Its calculated uptake is left undecided between the two by r²SCAN+rVV10 and rev-vdW-DF2, but within tenfold on the two by optB88-vdW. It's over 1 s⁻¹ on both by optB88-vdW."}}